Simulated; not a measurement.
{"formula": "Hf3ZnC2", "space_group": "P6_3/mmc", "property": "optical response and colour of a metal", "method": {"name": "r²SCAN", "program": "dft", "known_error": "In our tests on 21 metals, its reflectance near 633 nm missed the measured one by 4 percentage points in the median, but by 19 to 28 in copper, TiN and AuAl₂, and in an earlier test by 38 in VN."}, "notes": ["The spectrum is that of independent particles, without local fields or spin–orbit coupling. The free electrons' damping isn't calculated, but taken as 0.1 eV. The transitions between bands are smeared by 0.1 eV, and their lifetimes, which would smooth peaks and dips, are left out.", "A reflectance is a flat surface's at normal incidence, and the colour is that of its mirror reflection in daylight. They and ε are means over polarisations. The film is free-standing and has that mean ε, and the sunlight is AM1.5G. The sphere is far smaller than the wavelength, and a value for a range is a mean over photon energy. The dip is the lowest clear local minimum from 390 to 750 nm, and its place is only rough.", "The lowest plasmon is taken as the first energy at which ε₁ rises through zero with an ε₂ under 2, or under 5 if that zero is sharp. The strongest peak of energy loss can lie far higher. Over 8 eV ε₁ often grazes zero, so the plasmon can be many eV wide, and another zero could have counted. Its energy hasn't been tested against measurement."], "values": {"unscreened_plasma_energy_of_free_electrons_eV": 3.76, "least_unscreened_plasma_energy_over_polarisations_eV": 2.01, "polarisation_of_plasmon_and_onset": "across c", "lowest_plasmon_eV": 16.89, "interband_onset_eV": null, "reflectance_percent": {"450 nm": 36, "550 nm": 36, "633 nm": 50, "650 nm": 50}, "permittivity_at_633_nm": {"ε1": -2.2, "ε2": 13}, "dip_in_reflectance": {"wavelength_nm": 520, "reflectance_percent": 32}, "interband_ε2": {"0.5 eV": 40, "0.75 eV": 42, "1 eV": 41, "1.25 eV": 21, "1.5 eV": 17, "2 eV": 12, "3 eV": 11, "5 eV": 7.2}, "plasmonic_quality_−ε1/ε2_at_633_nm": 0.17, "colour_CIELAB": {"L*": 69, "a*": 12, "b*": 5, "C*": 13}, "sunlight_absorbed_by_an_opaque_piece_percent": 47, "daylight_through_a_10_nm_film_percent": 44, "width_of_hyperbolic_range_eV": 0.0, "absorption_of_a_small_sphere_in_water_um2_per_um3": {"400 to 700 nm": 18, "700 to 1350 nm": 6.9}, "mean_interband_ε2_from_800_to_2500_nm": 33}, "structure": {"cell": {"a": 3.279, "c": 19.434}, "sites": [["Hf", "2a", 0, 0, 0], ["Hf", "4f", "1/3", "2/3", 0.1326], ["Zn", "2b", 0, 0, 0.25], ["C", "4f", "1/3", "2/3", 0.5715]], "relaxed_in": "r²SCAN", "starting_structure": "a calculated one, made by putting other elements into a structure from the Materials Project or the Crystallography Open Database and relaxing it with the learned potential PET-OMat"}, "ground_state": {"method": "r²SCAN", "program": "dft", "energy_above_hull_meV_per_atom": 52, "magnetic_order": "none"}, "notes_on_the_results": {"notes": ["The free electrons' plasma energy is 3.76 eV (4.4 across c and 2.0 along c). The plasmon is given for light polarised across c, where the crystal conducts best. That polarisation's ε₁ first rises through zero at 2.20 eV, but with an ε₂ of 8.4 that is too damped to count as a plasmon. The lowest zero that is sharp, or has little loss, is the plasmon at 16.89 eV.", "Up to 8 eV, the mean ε₂ of the transitions between bands has local peaks of 45 at 0.7 eV, 13 at 3.3 eV and 8.9 at 4.8 eV. For light polarised across c, the ε₂ of the transitions between bands is already over 1 at 0.3 eV, the lowest energy that is looked at, so no onset is given. A clear window, in which it stays under 1 just above the plasmon, is looked for only where the plasmon lies under 5 eV.", "At 633 nm, by axis, ε is −0.50 + 12i across c and −5.7 + 15i along c. Depending on the polarisation, it reflects 46% across c and 58% along c, a contrast of 12 points.", "Between 0.5 and 5 eV, a small sphere of it in water absorbs with its most prominent peak at 2.20 eV, where its cross-section for each volume is 25 μm² per μm³ and ε is −0.69 + 8.1i for the polarisation that absorbs most. By 5 eV that cross-section has risen further, to 57. The sphere's plasmon needs ε₁ near −3.5 and a small ε₂.", "From 0.3 eV, the lowest energy that is looked at, to 1.63 eV, ε₁ is negative for one polarisation and positive for another, and that is the widest of several such stretches. But to count as hyperbolic it has to be larger in size than ε₂ in both, and no such range is 0.05 eV wide. Within that stretch it comes nearest at 0.42 eV, where ε is −54 + 60i across c and 31 + 36i along c."]}, "run_times": {"this_property": ["r²SCAN single point with independent-particle optics (12 atoms, 507 k-points, 186 bands, k·p interpolation between the k-points): 2.6 min on 4 vCPUs (AMD EPYC)."]}}